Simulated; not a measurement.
{"fragment": "CH", "formula": "CH", "covered_by": "B*, 24 in the cell, or 23.8 a nm²", "face": "Rh(111)", "about": "Part of a network of reactions for the thermal atomic layer deposition of Rh on itself. The slab was cut from the crystal at rev-vdW-DF2's lattice (a = 3.811 Å), and is 6.6 Å thick, with its lowest 50% of atoms held. In rev-vdW-DF2's tests of this slab with Cl, CO and an adatom, a finer k-mesh than the energies' moved an energy of adsorption by up to 0.01 eV (0.6%), a wider cell (where the site was the same) by 0.04 eV (2.1%), and more held layers by 0.06 eV (3.0%), where the percentages are of those energies' mean size. The clean slab has no moment in rev-vdW-DF2, but r²SCAN+rVV10 has a magnetic state that is 3 meV an atom lower, which isn't used.", "method": "Plane-wave PAW DFT in our DFT code. rev-vdW-DF2 made the structures and vibrations, from starts that learned potentials proposed, and r²SCAN+rVV10, optB88-vdW and RPBE are single points on those structures. optB88-vdW is close kin to rev-vdW-DF2, so their agreement shows little. RPBE has no dispersion, so it binds large fragments too weakly, to the slab and to each other. A star marks what is adsorbed. Energies are electronic, with no zero-point energy unless they say so. PET-MAD ran with D3 dispersion. The slab is Rh64, with its lowest 32 atoms held, in a cell of 1.01 nm² by 25 Å, with a dipole correction. Its k-mesh is 2×2 shifted for structures and 3×3 shifted for energies, which are extrapolated from a Gaussian smearing of 0.2 eV. Each energy had a search for lower electronic states. rev-vdW-DF2's also tested for a magnet, and the other methods have spin only where it found one. In a bond or a structure the slab's atoms are marked (s) and the layer's (l), and z is from the slab's highest atom under the layer alone. Atoms count as bonded within 1.22 times the sum of their covalent radii plus 0.1 Å, and hollows of different stacking aren't told apart. Wavenumbers are with the slab held still, so by the reduced mass the stretch of a bond to one of its atoms is too low, by up to about half where that atom is much the lighter. The layer is held still too, so the stretch of a heavy atom's bond to one of its light atoms can be several times too low. The layer serves as the surface. Its atoms stay near their places in the lowest arrangement found in which all touch the slab, and none of the slab's moves by over about 1.8 Å. Each energy is taken against that layer alone. Whatever the equation names is added to the whole layer. Whether such a layer would form, or last at a process's temperature, isn't tested here.", "the_layer_alone_in_rev-vdW-DF2": {"copies_by_their_bonds": {"B to 3 Rh": 8, "B to 6 Rh": 6, "B to 4 Rh": 4, "B to 2 Rh": 3, "B to 5 Rh": 2, "B to 1 Rh": 1}, "contacts_of_bonding_length_between_copies": {"B–B": 23}, "copies_under_a_slab_atom": 8, "it_rebuilds_the_face": "It moves atoms of the slab by up to about 1.7 Å."}, "known_errors": ["Against 9 binding energies of H, O and small molecules on Ru, Rh and Ir, derived from measurements, the mean absolute error was 0.33 eV (29% of the mean size) in rev-vdW-DF2, 0.49 (43%) in r²SCAN+rVV10, 0.33 (29%) in optB88-vdW and 0.29 (25%) in RPBE. In rev-vdW-DF2, all of them were too strong. RPBE's error is mostly that of NH₃ and two alkanes, which it binds too weakly or not at all. In rev-vdW-DF2, 7 differences between them of over 0.2 eV (0.61 on average) were 25% off, and 100% had the right sign. So rev-vdW-DF2 missed our pass mark (0.2 eV and 25%, with differences under 50% off and 85% right in sign). Trends between faces are barely tested. No measured case had a halogen, a precursor or a large ligand, or was on Mo or a compound.", "That check is of clean faces. Among spectators only two values were checked, water's binding among O on Ru and CO's barrier to burning among O on Rh (with 0.44 of a layer, against the measured 0.5), and the mean absolute error was 0.18 eV (20% of the mean size) in rev-vdW-DF2, 0.33 (37%) in r²SCAN+rVV10, 0.18 (21%) in optB88-vdW and 0.27 (30%) in RPBE. These are too few for a pass.", "A lower arrangement may exist. A fragment that is no step's reactant has seldom had such a start.", "Of 161 random states and tops on covered faces, a search twice as long from another seed found one lower by over 0.1 eV for 29 (18%), by 1.12 eV at most, and only a higher one for 25. It found one for 1 of the 2 that had none.", "In 14 random cases with no spin in the narrower cells, VASP's r²SCAN+rVV10 gave the saddles' heights over their two ends within 0.008 eV of this program's on average (1.0% of their mean size), and 0.04 eV at worst."], "search": "The learned potential PET-MAD relaxed 32 starts, and then 16 changes to the lowest. Another learned potential relaxed the lowest again, with more starts. DFT relaxed 5 of the proposed structures.", "reaction": "CH4(g) → CH* + 1.5 H2(g)", "its_energy_eV": {"covered": {"rev-vdW-DF2": 0.39, "r²SCAN+rVV10": 0.41, "optB88-vdW": 0.52, "RPBE": 0.76, "range": "0.37 eV, 71% of their mean size (0.13 eV without RPBE)", "signs": "agree"}, "clean": {"rev-vdW-DF2": 0.59, "r²SCAN+rVV10": 0.6, "optB88-vdW": 0.66, "RPBE": 1.02}}, "rise_from_the_clean_face_eV": {"rev-vdW-DF2": -0.2, "r²SCAN+rVV10": -0.19, "optB88-vdW": -0.14, "RPBE": -0.26, "range": "0.12 eV, 61% of their mean size (0.06 eV without RPBE)", "signs": "agree"}, "in_rev-vdW-DF2": {"bonded": "C to 3 B and 1 Rh", "bonded_on_the_clean_face": "C to 3 Rh", "bonds_to_the_slab_Å": {"C1–B(l)": [1.58, 1.65, 1.66], "C1–Rh(s)": [2.28]}, "own_bonds_Å": {"C1–H2": 1.09}, "bader_charge_e": -1.61, "bader_charges_e": {"C1": -1.69, "H2": 0.08}, "work_function_eV": {"the_layer_alone": 5.18, "with_it": 4.86}, "structure_Å": "C1 0.00 0.00 1.28; H2 -0.25 -0.17 2.33; Rh(s) -1.31 1.58 0.29; B(l) 1.43 -0.50 0.60; B(l) -0.43 -0.90 0.06; B(l) 0.81 1.35 0.77"}, "doubts": ["Some of these results are doubtful; see the notes after them."], "notes_on_the_results": {"doubts": ["CH* moves distant atoms of the slab or the layer by up to 1.58 Å, so its energy may include a change of the face itself."]}, "run_times": ["a search for a fragment's layers with the learned potential PET-MAD (88 atoms): 3,239 s on 16 vCPUs (AMD EPYC).", "anneals by molecular dynamics, and relaxations with a learned potential, and not DFT (88 atoms): 125 s on one shared H100.", "relaxations with a learned potential, and not DFT, 2 runs (88 to 90 atoms): 2 to 12 s each on one shared H100.", "rev-vdW-DF2 relaxation of a slab in our DFT code, 10 runs (88 to 90 atoms): 79 to 172 s each on 16 vCPUs (AMD EPYC, Intel Xeon).", "rev-vdW-DF2 single point on a slab in our DFT code, with a search for lower electronic states, 6 runs (88 to 90 atoms): 26 to 696 s each on 16 vCPUs (AMD EPYC, Intel Xeon).", "a search for a fragment's poses with the learned potential PET-MAD (90 atoms): 202 s on 16 vCPUs (Intel Xeon).", "r²SCAN+rVV10 single point on a slab in our DFT code, with a search for lower electronic states, 3 runs (88 to 90 atoms): 150 to 481 s each on 16 vCPUs (AMD EPYC, Intel Xeon).", "optB88-vdW single point on a slab in our DFT code, with a search for lower electronic states, 3 runs (88 to 90 atoms): 68 to 70 s each on 16 vCPUs (AMD EPYC, Intel Xeon).", "RPBE single point on a slab in our DFT code, with a search for lower electronic states, 3 runs (88 to 90 atoms): 48 to 68 s each on 16 vCPUs (AMD EPYC, Intel Xeon).", "rev-vdW-DF2 force constants of an adsorbate by finite differences in our DFT code (90 atoms): 173 s on 16 vCPUs (AMD EPYC)."]}